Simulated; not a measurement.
{"formula": "Li2HfTiRh2Ge2", "space_group": "P-4m2", "property": "spin–orbit splittings at the band edges", "method": {"name": "r²SCAN with spin–orbit coupling", "program": "dft", "known_error": "In our tests on 11 semiconductors with no atom heavier than tellurium, r²SCAN's split-off energies were typically 5% under the measured ones (in Carrier and Wei, arXiv:cond-mat/0403409), while its gaps are usually too narrow, and its spin splittings have had only one test against measurement (Sakano et al., arXiv:1205.3005)."}, "notes": ["The bands, and so the gap, were made self-consistent with spin–orbit coupling, with no atom moved.", "The remaining notes are on the crystal's structure and ground state.", "In an intermetallic compound, boride, carbide or silicide of a transition metal, the gap in r²SCAN can be too wide as well as too narrow."], "structure": {"cell": {"a": 4.311, "c": 6.123}, "sites": [["Li", "2g", 0, 0.5, 0.2648], ["Hf", "1a", 0, 0, 0], ["Ti", "1c", 0.5, 0.5, 0.5], ["Rh", "2g", 0, 0.5, 0.7417], ["Ge", "1b", 0.5, 0.5, 0], ["Ge", "1d", 0, 0, 0.5]], "relaxed_in": "r²SCAN", "starting_structure": "a calculated one from the Open Quantum Materials Database"}, "values": {"r²SCAN_gap_without_the_coupling_eV": 1.32, "r²SCAN_gap_with_the_coupling_eV": 1.32, "valence_top_at": "R", "conduction_bottom_at": "M", "valence_spin_splitting_meV": 0, "valence_spin_splitting_coefficient_α_eV_Å": 0.06, "conduction_spin_splitting_meV": 0, "conduction_spin_splitting_coefficient_α_eV_Å": "under 0.05"}, "ground_state": {"method": "r²SCAN", "program": "dft", "energy_above_hull_meV_per_atom": 0, "magnetic_order": "none"}, "notes_on_the_results": {"notes": ["Without the coupling, neither edge is a threefold level that lies clear of the other bands, so no split-off energy is given.", "Spins at the valence edge: the band's two branches lie within 1 meV of each other. Near R they part by 2αk, with a linear coefficient α of 0.06 eV Å along [1 0 0], under 0.05 along [0 1 0], and next to nothing at right angles to both. The spins turn the opposite way to k as k goes round the point, in Dresselhaus's pattern. Their component along any one axis makes up at most 62% of their squared length, with each direction of k weighted by its splitting squared. The points that are equivalent to it, or nearly, have other axes, and over them all the share is 50%. Rashba's pattern makes up 1% of the spins' squared length, with the same weights.", "Spins at the conduction edge: the band's two branches lie within 1 meV of each other. Near M they have no splitting that is linear in k, or one with a coefficient under 0.05 eV Å. The fit gives about 0.020, which is too small to be resolved here."]}, "run_times": {"this_property": ["r²SCAN+SOC single point with band energies (8 atoms, 72 k-points, with a search for the band edges over many further k-points): 23 s on 16 vCPUs (Intel Xeon)."]}}